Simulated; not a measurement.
{"formula": "YMg2Co", "space_group": "P-1", "property": "orbital make-up of the electronic states", "method": {"name": "r²SCAN, with Löwdin's projections of the states", "program": "our DFT code", "known_error": "In our tests on 61 crystals, our DFT code and VASP agreed within 0.05 eV on a centre and 1 point on a share nine times in ten, but another choice of orbitals often changes a share by 10 to 60% of itself, and typically moves a centre by 0.1 eV, or by 0.3 for an early metal's d and 0.7 for a metal's p."}, "notes": ["Our DFT code projects the states on free atoms' orbitals, made orthogonal by Löwdin's method, and our own script averages over energy, so counts and shares are approximate.", "A shell's centre is the mean energy of the middle 80% of its filled states, over all its element's atoms, and its marks are the means around their 10% and 90% points. Its count includes its share of the bonds, so a formally empty shell has one too.", "Energies are from the Fermi level, and states are counted down to −12 eV, or −17 for Y 4d. A shell may have gaps between its marks, so its centre is a mean and needn't be a level. Weight in a distant band can pull a mark far out, and the centre too.", "Densities of states are of both spins, and are converged to about 5%, except beside narrow peaks and in dips. Those at the Fermi level are averaged over about 0.1 eV, so beside a steep edge they take in its tail.", "The rest of the states lies in shells that aren't named, such as most elements' outer s, or in no orbital, as between the atoms. Most metals' empty p shells aren't projected on, so their neighbours' counts and shares take in part of that weight.", "The d shell of Y is wide enough to take in part of the neighbours' states, so its weight in the filled states and at the Fermi level can be too high.", "The remaining notes are on the crystal's structure and ground state.", "r²SCAN puts the magnetic metals Cr, Fe and Co too low in energy beside many of their compounds, so one that has been made can seem unstable, most of all where that element is among its competing phases.", "r²SCAN can give a metal moments that are too large, or that the real one lacks, and can choose the wrong order."], "caution": "The crystal's structure or ground state is in some doubt; see the notes after the results.", "structure": {"cell": {"a": 5.309, "b": 5.479, "c": 7.19, "alpha": 68.31, "beta": 78.93, "gamma": 61.78}, "sites": [["Y", "2i", 0.2423, 0.3129, 0.3433], ["Mg", "2i", 0.0854, 0.9299, 0.8113], ["Mg", "2i", 0.4065, 0.2813, 0.8425], ["Co", "2i", 0.2957, 0.7073, 0.4993]], "relaxed_in": "r²SCAN", "starting_structure": "a calculated one from the Alexandria database"}, "values": {"filled_shells": {"Y 4d": {"electrons_per_atom": 2.5, "centre_eV": -1.74, "lower_mark_eV": -3.6, "upper_mark_eV": -0.4}, "Co 3d": {"electrons_per_atom": 8.0, "centre_eV": -1.84, "lower_mark_eV": -3.1, "upper_mark_eV": -0.7}}, "states_at_the_fermi_level_per_eV_per_atom": 0.64, "mean_states_per_eV_per_atom_in_ranges_from_the_fermi_level": {"−1.5 to 0 eV": 0.9, "−0.3 to 0 eV": 0.63, "0 to 0.3 eV": 0.62, "0 to 1.5 eV": 0.7}, "shares_at_the_fermi_level_percent": {"Co 3d": 31, "Y 4d": 31, "the rest": 38}, "states_at_the_fermi_level_per_eV_per_atom_of_its_element": {"Y 4d": 0.78, "Co 3d": 0.79}}, "ground_state": {"method": "r²SCAN", "program": "our DFT code", "energy_above_hull_meV_per_atom": 80, "magnetic_order": "antiferromagnetic"}, "notes_on_the_results": {"notes": ["Within 1.5 eV of the Fermi level the density of states, per eV and atom and averaged over about 0.1 eV, is highest (1.29) at the lower end of that range. Within 1.5 eV of the Fermi level it is lowest (0.52) at +0.65 eV.", "The remaining notes are on the crystal's structure and ground state.", "The crystal's relaxation began in space group C2/c with 8 atoms in the primitive cell, and didn't keep that symmetry.", "Against the structure on which the magnetic orders were first compared, the lowest one's relaxation strains the crystal by up to 1.2% and shifts atoms by up to 0.25 Å."]}, "run_times": {"this_property": ["Our DFT code, r²SCAN single point with density of states (16 atoms, 175 k-points, 972-point k-mesh for the density of states, spin-polarised): 2.7 min on 16 vCPUs (AMD EPYC)."]}}